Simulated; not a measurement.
{"formula": "CaBi2O6", "space_group": "P-31m", "property": "surface energy and band edges", "of": {"face": "(1 0 -1 1)", "termination": "O, with O at 0.34 Å and Bi at 0.70 Å beneath it as cut"}, "method": {"name": "r²SCAN on a slab, with HSE06 for the band edges that are marked so", "program": "dft", "known_error": "In our tests on ten faces, ionisation energies were on average 0.4 eV off in HSE06 and 0.8 in r²SCAN, and up to 1.1 and 1.7 too low (MgO), and seven faces' affinities 0.3 and 0.4 eV off on average, and up to 0.9 and 1.2; the surface energy is untested."}, "notes": ["The band edges are the crystal's own, and leave out the face's states in the gap.", "The cut breaks 5.2 Bi–O (2.11 Å) and 5.2 Ca–O (2.41 Å) bonds per nm², for the two new faces together.", "The slab is bare and stoichiometric. A learned potential (PET-OMat) chose its cut and starting positions, from which r²SCAN relaxed it, with its middle held. A reconstruction may have been missed.", "The remaining notes are on the crystal's structure and ground state.", "The gap in r²SCAN is typically 20 to 30% too narrow, by our tests."], "caution": "The crystal's structure or ground state is in some doubt; see the notes after the results.", "structure": {"cell": {"a": 5.534, "c": 5}, "sites": [["Ca", "1a", 0, 0, 0], ["Bi", "2d", "1/3", "2/3", 0.5], ["O", "6k", 0.36, 0, 0.2713]], "relaxed_in": "r²SCAN", "starting_structure": "a calculated one from the Open Quantum Materials Database", "slab": {"atoms": 45, "thickness_A": 17.3, "surface_cell": {"a": 5.53, "b": 7.46, "gamma": 68.2}}}, "values": {"surface_energy_J_per_m2": 0.83, "ionisation_energy_eV": 7.72, "electron_affinity_eV": 6.11, "ionisation_energy_hse06_eV": 8.59, "electron_affinity_hse06_eV": 5.95, "gap_at_face_eV": 1.14, "filled_surface_states_above_valence_top_eV": 0.47, "tensile_surface_stress_averaged_over_directions_N_per_m": 0.9, "outer_atoms_move_out_from_slab_middle_A": {"O": -0.05}}, "ground_state": {"method": "r²SCAN", "program": "dft", "energy_above_hull_meV_per_atom": 28, "magnetic_order": "none"}, "notes_on_the_results": {"notes": ["The values leave out spin–orbit coupling, which takes the crystal's gap from 1.61 to 1.65 eV, and can move both band edges.", "The remaining notes are on the crystal's structure and ground state.", "Learned potentials relaxed some other structures of this formula and put them higher, and DFT didn't calculate them, so one may still be lower."]}, "run_times": {"this_property": ["The learned potential PET-OMat, first guess at the structure, which DFT may not use (9 atoms): 9 s on 4 vCPUs (AMD EPYC).", "The learned potential PET-OMat, screening and relaxations of candidate slabs, 3 runs (at most 128 atoms): from 44 s (1 face) to 7.4 min (12 faces) on 16 vCPUs, summing to 9.9 min.", "r²SCAN relaxation in a fixed cell (54 atoms, 6 k-points, cell with vacuum, 6 steps): 74 s on 4 vCPUs (Intel Xeon 6975P-C).", "r²SCAN relaxation in a fixed cell, 5 runs (cell with vacuum): from 19 s (27 atoms, 9 k-points, 6 steps) to 2.5 min (144 atoms, 6 k-points, 7 steps) on 16 vCPUs (AMD EPYC), summing to 5.3 min.", "r²SCAN single point, 5 runs: from 8 s (18 atoms, 60 k-points) to 79 s (18 atoms, 112 k-points) on 4 vCPUs, summing to 3.0 min.", "r²SCAN single point, 7 runs (cell with vacuum): from 10 s (27 atoms, 12 k-points) to 1.7 min (144 atoms, 8 k-points) on 16 vCPUs (AMD EPYC), summing to 4.9 min.", "r²SCAN single point with band energies, 3 runs (cell with vacuum): from 42 s (45 atoms, 12 k-points, bands at 29 k-points) to 4.5 min (144 atoms, 8 k-points, bands at 17 k-points) on 16 vCPUs (AMD EPYC), summing to 6.7 min.", "r²SCAN single point with band energies (9 atoms, 80 k-points, bands at 1 k-point): 3 s on 4 vCPUs (AMD EPYC).", "HSE06 single point with band energies (9 atoms, 80 k-points, bands at 1 k-point): 9 s on 16 vCPUs (AMD EPYC).", "HSE06 single point, 2 runs (6 k-points, cell with vacuum): 4.7 min (27 atoms) and 16 min (54 atoms) on 16 vCPUs (AMD EPYC).", "HSE06 single point (90 atoms, 6 k-points, cell with vacuum): 3.7 h on 32 vCPUs (AMD EPYC).", "Together these used 130 vCPU-hours.", "These runs were for 3 cuts of its faces together."]}}